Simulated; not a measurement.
{"formula": "Nb3Mo2Ru", "space_group": "Cmmm", "property": "plasma frequency and Fermi velocity", "method": {"name": "r²SCAN", "program": "The DFT code and BoltzTraP2 26.3.1", "known_error": "In our tests on 28 metals, its plasma frequencies missed the measured ones by 13% in the median and were mostly too high, most of all in the magnets Fe and FeSn, at 1.7 and 2.6 times the measured."}, "notes": ["BoltzTraP2 interpolated the bands from 9255 irreducible k-points. The sums over the Fermi surface are at 300 K, without spin–orbit coupling. The plasma frequency is Drude's, unscreened. All electrons are taken to have one mean free path λ, which isn't calculated. Correlations that make electrons heavier are left out."], "values": {"plasma_frequency_eV": 5.2, "rms_fermi_velocity_1e5_m_per_s": 5.32, "resistivity_times_mean_free_path_1e-16_ohm_m2": 10.9, "lowest_plasma_frequency_eV": 5.11, "highest_plasma_frequency_eV": 5.34, "resistivity_times_mean_free_path_along_best_axis_1e-16_ohm_m2": 10.6, "resistivity_times_mean_free_path_along_worst_axis_1e-16_ohm_m2": 11.1}, "structure": {"cell": {"a": 4.52, "b": 13.595, "c": 6.395}, "sites": [["Nb", "4k", 0, 0, 0.2501], ["Nb", "8n", 0, 0.3332, 0.2489], ["Mo", "2b", 0.5, 0, 0], ["Mo", "2c", 0.5, 0, 0.5], ["Mo", "4i", 0, 0.1676, 0], ["Ru", "4j", 0, 0.1679, 0.5]], "relaxed_in": "r²SCAN", "starting_structure": "a calculated one from the Alexandria database"}, "ground_state": {"method": "r²SCAN", "program": "dft", "energy_above_hull_meV_per_atom": 3, "magnetic_order": "none"}, "notes_on_the_results": {"notes": ["The plasma frequency is 5.34 eV along c, 5.14 along a and 5.11 along b, with a root mean square of 5.20. On their own k-mesh, these sums have 0.60 states per eV and atom at the Fermi level.", "The resistivity times λ is 10.6 × 10⁻¹⁶ Ω m² along c, 10.9 along a and 11.1 along b, with a harmonic mean of 10.9."]}, "run_times": {"this_property": ["r²SCAN single point with band energies, 23 runs (12 atoms, 216 k-points): from 9 s (bands at 80 k-points) to 80 s (bands at 1,029 k-points) on 16 vCPUs, summing to 11 min.", "BoltzTraP2, band interpolation and Boltzmann transport, 4 runs (12 atoms, 8 bands): from 6 s (80 irreducible k-points) to 18 s (1,222 irreducible k-points) on 4 vCPUs (AMD EPYC), summing to 41 s.", "BoltzTraP2, band interpolation and Boltzmann transport, 2 runs (12 atoms, 8 bands): 40 s (3,381 irreducible k-points) and 4.7 min (9,255 irreducible k-points) on 32 vCPUs (AMD EPYC).", "Together these used 5.9 vCPU-hours."]}}